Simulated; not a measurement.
{"step": "CO* → C* + O*", "covered_by": "CO*, 10 in the cell, or 9.8 a nm²", "face": "Ru(0001)", "about": "Part of a network of reactions for the thermal atomic layer deposition of Ru on itself. The slab was cut from the crystal at rev-vdW-DF2's lattice (a = 2.711, c = 4.276 Å), and is 6.4 Å thick, with its lowest 50% of atoms held. In rev-vdW-DF2's tests of this slab with Cl, CO and an adatom, a finer k-mesh than the energies' moved an energy of adsorption by up to 0.01 eV (0.5%), a wider cell (where the site was the same) by 0.01 eV (0.6%), and more held layers by 0.07 eV (3.3%), where the percentages are of those energies' mean size.", "method": "Plane-wave PAW DFT in our DFT code. rev-vdW-DF2 made the structures and vibrations, from starts that learned potentials proposed, and r²SCAN+rVV10, optB88-vdW and RPBE are single points on those structures. optB88-vdW is close kin to rev-vdW-DF2, so their agreement shows little. RPBE has no dispersion, so it binds large fragments too weakly, to the slab and to each other. A star marks what is adsorbed. Energies are electronic, with no zero-point energy unless they say so. PET-MAD ran with D3 dispersion. The slab is Ru64, with its lowest 32 atoms held, in a cell of 1.02 nm² by 22.5 Å, with a dipole correction. Its k-mesh is 2×2 shifted for structures and 3×3 shifted for energies, which are extrapolated from a Gaussian smearing of 0.2 eV. Each energy had a search for lower electronic states. rev-vdW-DF2's also tested for a magnet, and the other methods have spin only where it found one. In a bond or a structure the slab's atoms are marked (s) and the layer's (l), and z is from the slab's highest atom under the layer alone. Atoms count as bonded within 1.22 times the sum of their covalent radii plus 0.1 Å, and hollows of different stacking aren't told apart. Wavenumbers are with the slab held still, so by the reduced mass the stretch of a bond to one of its atoms is too low, by up to about half where that atom is much the lighter. The layer is held still too, so the stretch of a heavy atom's bond to one of its light atoms can be several times too low. The layer's copies are spectators, and whatever the equation names is added to them. Every structure has that same count, which stay whole on the slab but are arranged anew, and its energy is taken against the layer alone, as its own search arranged it, which needn't be the lowest way. What is added can squeeze the spectators into the rest of a small cell, which can cost more than on a wide face at this coverage. Only a metal atom that is added, bare or in a complex, may bond to spectators, and not if one of its ligands is their like. Any other bond to one counts as another species, and so as another step. Whether such a layer would form, or last at a process's temperature, isn't tested here. Each reactant and product is at its lowest found, in a cell of its own with the whole layer.", "the_layer_alone_in_rev-vdW-DF2": {"copies_by_their_bonds": {"C to 3 Ru": 7, "C to 1 Ru": 3}}, "search": "The learned potential PET-MAD began 18 scans and 40 guesses with the bonds half made, tried tops in 64 further arrangements of the spectators, and refined the lowest. DFT tried 3 of its lowest paths, and a lower one may exist. Moves between sites, of the spectators too, are taken to be faster than the step.", "known_errors": ["Against 15 barriers of small molecules on Ru, Rh, Ir and NiAl, derived from measurements (three are those of functionals that match molecular beams, one of them RPBE), the mean absolute error was 0.41 eV (46% of the mean size) in rev-vdW-DF2, 0.50 (55%) in r²SCAN+rVV10, 0.35 (39%) in optB88-vdW and 0.16 (18%) in RPBE. On average rev-vdW-DF2 put the 7 from the gas 0.56 eV (77%) too low, the 5 splittings on the surface 0.29 eV (31%) too low and the 3 recombinations 0.28 eV (22%) too high. In rev-vdW-DF2, 29 differences between them of over 0.2 eV (0.87 on average) were 58% off, and 86% had the right sign. So rev-vdW-DF2 missed our pass mark (0.2 eV and 25%, with differences under 50% off and 85% right in sign). RPBE met it. Trends between faces are barely tested. No measured case had a halogen, a precursor or a large ligand, or was on Mo or a silicide.", "That check is of clean faces. Among spectators only two values were checked, water's binding among O on Ru and CO's barrier to burning among O on Rh (with 0.44 of a layer, against the measured 0.5), and the mean absolute error was 0.18 eV (20% of the mean size) in rev-vdW-DF2, 0.33 (37%) in r²SCAN+rVV10, 0.18 (21%) in optB88-vdW and 0.27 (30%) in RPBE. These are too few for a pass.", "A lower arrangement may exist. A fragment that is no step's reactant has seldom had such a start.", "Of 161 random states and tops on covered faces, a search twice as long from another seed found one lower by over 0.1 eV for 29 (18%), by 1.12 eV at most, and only a higher one for 25. It found one for 1 of the 2 that had none.", "In 14 random cases with no spin in the narrower cells, VASP's r²SCAN+rVV10 gave the saddles' heights over their two ends within 0.008 eV of this program's on average (1.0% of their mean size), and 0.04 eV at worst."], "outcome": "The top is a saddle that was converged on DFT's forces, with a negative curvature along its mode. DFT relaxations from its two sides gave the structures before and after it. Those could stop at 0.05 eV/Å, so either may be a shelf and no true minimum.", "top_above_the_reactants_eV": {"covered": {"rev-vdW-DF2": 2.47, "r²SCAN+rVV10": 2.5, "optB88-vdW": 2.54, "RPBE": 2.75, "range": "0.28 eV, 11% of their mean size (0.07 eV without RPBE)"}, "clean": {"rev-vdW-DF2": 2.03, "r²SCAN+rVV10": 2.07, "optB88-vdW": 2.13, "RPBE": 2.42}}, "top_above_the_free_molecule_eV": {"covered": {"rev-vdW-DF2": 0.73, "r²SCAN+rVV10": 0.66, "optB88-vdW": 0.88, "RPBE": 1.81, "range": "1.15 eV, 113% of their mean size (0.22 eV without RPBE)", "signs": "agree"}, "clean": {"rev-vdW-DF2": 0.0, "r²SCAN+rVV10": -0.15, "optB88-vdW": 0.14, "RPBE": 0.77}}, "top_above_the_products_eV": {"covered": {"rev-vdW-DF2": 1.95, "r²SCAN+rVV10": 2.12, "optB88-vdW": 2.03, "RPBE": 1.93, "range": "0.19 eV, 9% of their mean size (0.17 eV without RPBE)"}, "clean": {"rev-vdW-DF2": 2.28, "r²SCAN+rVV10": 2.51, "optB88-vdW": 2.3, "RPBE": 2.21}}, "reaction_energy_eV": {"covered": {"rev-vdW-DF2": 0.52, "r²SCAN+rVV10": 0.37, "optB88-vdW": 0.52, "RPBE": 0.82, "range": "0.45 eV, 81% of their mean size (0.15 eV without RPBE)", "signs": "agree"}, "clean": {"rev-vdW-DF2": -0.25, "r²SCAN+rVV10": -0.44, "optB88-vdW": -0.18, "RPBE": 0.21}}, "rise_of_the_top_from_the_clean_face_eV": {"rev-vdW-DF2": 0.73, "r²SCAN+rVV10": 0.81, "optB88-vdW": 0.74, "RPBE": 1.04, "range": "0.31 eV, 37% of their mean size (0.08 eV without RPBE)", "signs": "agree"}, "rates": {"about": "By transition-state theory, at kT/h over the highest in free energy of the top and the two sides, with no tunnelling, diffusion or count of equivalent paths. Where two fragments meet, a constant is per site, and is to be multiplied by both coverages. The adsorbate's atoms vibrate harmonically on a rigid slab, with imaginary modes and those under 50 cm⁻¹ raised to that, which understates the entropy of what is loosely bound. They leave out the layer's own vibrations and the entropy of its arrangements.", "°C": [200, 300, 400], "forward": {"rev-vdW-DF2_zero_point_change_to_the_top_eV": -0.06, "rev-vdW-DF2_prefactor_over_the_top_at_300_°C_per_s": "2.3e+12", "log10_rate_constant_per_s": {"rev-vdW-DF2": [-13.3, -8.8, -5.6], "r²SCAN+rVV10": [-13.6, -9.1, -5.9], "optB88-vdW": [-14.1, -9.5, -6.2], "RPBE": [-16.3, -11.3, -7.8], "range": [3.0, 2.5, 2.2], "range_without_RPBE": [0.8, 0.7, 0.6]}}, "backward": {"rev-vdW-DF2_zero_point_change_to_the_top_eV": -0.05, "rev-vdW-DF2_prefactor_over_the_top_at_300_°C_per_s": "1.8e+13", "log10_rate_constant_per_s": {"rev-vdW-DF2": [-7.0, -3.4, -0.9], "r²SCAN+rVV10": [-8.9, -5.0, -2.2], "optB88-vdW": [-7.9, -4.1, -1.5], "RPBE": [-6.9, -3.3, -0.8], "range": [2.0, 1.7, 1.4], "range_without_RPBE": [1.9, 1.6, 1.3]}}, "from_the_gas": {"about": "Of an ideal gas that is trapped at every collision, and then either leaves or takes this step, on 15 sites a nm². It assumes a free way to where the path begins, which may be a ready hole in the layer, so the real chance may be orders of magnitude lower.", "collisions_per_site_and_s_at_10_Pa": [15000.0, 14000.0, 13000.0], "log10_chance_per_collision_if_the_way_in_is_free": {"rev-vdW-DF2": [-11.5, -10.1, -9.1], "r²SCAN+rVV10": [-10.7, -9.4, -8.5], "optB88-vdW": [-13.1, -11.4, -10.2], "RPBE": [-23.0, -19.6, -17.2], "range": [12.3, 10.2, 8.7], "range_without_RPBE": [2.4, 2.0, 1.7]}}}, "in_rev-vdW-DF2": {"apart": {"CO*": "C to 3 Ru", "C*": "C to 3 Ru", "O*": "O to 3 Ru"}, "along_the_path": {"before": {"eV_against_the_top_on_the_structures_mesh": -2.34, "parting_C1–O2_Å": 1.18, "bonded": "C to 3 Ru"}, "top": {"eV_against_the_top_on_the_structures_mesh": 0.0, "parting_C1–O2_Å": 1.8, "bonded": "C to 3 Ru; O to 3 Ru"}, "after": {"eV_against_the_top_on_the_structures_mesh": -0.44, "parting_C1–O2_Å": 2.34, "bonded": "C to 3 Ru; O to 3 Ru"}}, "at_the_top": {"bonds_to_the_slab_Å": {"C1–Ru(s)": [1.9, 1.96, 1.96], "O2–Ru(s)": [2.09, 2.22, 2.22]}, "bader_charge_e": -1.0, "bader_charges_e": {"C1": -0.3, "O2": -0.7}, "work_function_eV": {"the_layer_alone": 6.91, "with_it": 7.0}, "wavenumbers_cm-1": "486i 167 365 472 495 529", "to_the_nearest_spectators_Å": ["C1–C(l) 2.94", "C1–C(l) 2.95", "O2–C(l) 3.06"], "structure_Å": "C1 0.00 0.00 1.02; O2 -1.50 0.87 1.49; Ru(s) 1.33 -0.77 -0.10; Ru(s) -0.08 1.66 -0.02; Ru(s) -1.48 -0.76 -0.02; Ru(s) -2.74 1.58 -0.04; C(l) 1.50 2.49 1.47; C(l) -1.41 -2.55 1.47; C(l) -4.15 2.40 1.40"}}, "run_times": ["a search for a fragment's layers with the learned potential PET-MAD (104 atoms): 2,716 s on 16 vCPUs (AMD EPYC).", "anneals by molecular dynamics, and relaxations with a learned potential, and not DFT (84 atoms): 67 s on one shared H100.", "relaxations with a learned potential, and not DFT (84 atoms): 2 s on one shared H100.", "rev-vdW-DF2 relaxation of a slab in our DFT code, 4 runs (84 atoms): 60 to 220 s each on 16 vCPUs (AMD EPYC, Intel Xeon).", "rev-vdW-DF2 single point on a slab in our DFT code, with a search for lower electronic states, 3 runs (84 to 86 atoms): 22 to 334 s each on 16 vCPUs (AMD EPYC).", "a search for a fragment's poses with the learned potential PET-MAD (66 atoms): 100 s on 16 vCPUs (AMD EPYC).", "a search for a step's saddles with the learned potential PET-MAD, 2 runs (66 to 86 atoms): 488 to 1,471 s each on 16 vCPUs (AMD EPYC).", "a search for a fragment's poses among spectators with the learned potential PET-MAD (86 atoms): 379 s on 16 vCPUs (Intel Xeon).", "rev-vdW-DF2 search for a saddle and its ends in our DFT code, with the learned potential PET-MAD choosing the steps (86 atoms): 823 s on 16 vCPUs (AMD EPYC).", "r²SCAN+rVV10 single point on a slab in our DFT code, with a search for lower electronic states, 2 runs (84 to 86 atoms): 137 to 185 s each on 16 vCPUs (AMD EPYC).", "optB88-vdW single point on a slab in our DFT code, with a search for lower electronic states, 2 runs (84 to 86 atoms): 42 to 64 s each on 16 vCPUs (AMD EPYC).", "RPBE single point on a slab in our DFT code, with a search for lower electronic states, 2 runs (84 to 86 atoms): 32 to 39 s each on 16 vCPUs (AMD EPYC).", "rev-vdW-DF2 force constants of an adsorbate by finite differences in our DFT code (86 atoms): 289 s on 16 vCPUs (Intel Xeon)."]}